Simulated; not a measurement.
{"material": "amorphous SiO₂/largely crystalline HfO₂ with an oxide layer of 50% In and 50% Li, at 3.6×10¹⁴ cations/cm²", "family": "thinner and thicker dipole layers between amorphous silica and largely crystalline hafnia", "design": {"dopant": "Li", "codopant": "In", "share": 50, "cations": 4}, "added_cations_1e14_per_cm2": {"In": 1.81, "Li": 1.81}, "method": "Learned potentials made this structure. NEP89 quenched the two films, and PET-MAD relaxed them, and then, with every mass set to 25 u, melted the middle of the stack at 5000 K, held it at 3200 K for 4.5 ps, cooled it to 1400 K in 9 ps and then to 100 K, and relaxed it. r²SCAN at 500 eV (PAW, Γ point, dipole correction) then relaxed it for up to 12 steps, towards 0.12 eV/Å. Atoms tagged 0 stayed where the potentials put them, and those tagged 2 moved as one body. The undoped stacks' and crystalline oxides' values were calculated beforehand in the DFT code, with the same PAW files. A threshold shift is the vacuum step of a blank, which is the same stack with a layer of HfO₂, less this stack's. The blank's layer has as many cations as this one. What HSE06 adds to the blank is taken from a blank with eight. No cell was tested for whether bonds still join the silica to the hafnia.", "check_against_measurements": "At this dose the method failed its check. With La, Al and Y, mean shifts from the blank were 0.165 V off, where predicting no shift gives 0.166, though the three came out in the measured order. From the stack with no layer, which wasn't the check's zero, they were 0.05 V off. The measured values were interpolated or scaled from other doses, and the other elements and quantities are unchecked at this one. No measured shift was compared for In. No measured shift was compared for Li.", "limits": "There is no silicon channel, gate metal or fixed charge, and the layer was put at the interface by hand. The potentials have no explicit long-range electrostatics. PET-MAD's energies favour large dipoles more than r²SCAN's do, so it probably exaggerates differences between layers. The slab's free faces can set its gap. The melt's height is fixed by an assumed volume for each oxide, which the added thickness mostly repeats.", "note": "This is one small glass. Its step scatters from glass to glass by 0.6 to 1.2 V, depending on the layer, so only the mean of many is a prediction. A state's shares are as the DFT code divides it among the atoms, and another division would give other shares.", "zero_of_the_shifts": "The blank only adds HfO₂ to HfO₂, which should shift nothing, yet its vacuum step lies 0.21 ± 0.05 V from that of the stack with no layer, for an unknown cause. So the zero of these shifts is unsure by about that much, and those from the blank were mostly more negative than the measured ones.", "threshold_shift_of_all_cells_V": {"mean": -0.477, "standard_error": 0.083, "cells": 128, "mean_from_the_stack_with_no_layer": -0.264}, "r2SCAN": {"vacuum_step_hafnia_less_silica_eV": -0.328, "slab_gap_eV": 2.683, "highest_filled_state_shares": {"O": 0.95, "Si": 0.0, "Hf": 0.05, "Li": 0.0, "In": 0.0}, "lowest_empty_state_shares": {"O": 0.5, "Si": 0.02, "Hf": 0.06, "Li": 0.0, "In": 0.41}, "threshold_shift_V": -1.094, "largest_force_left_eV_per_angstrom": 0.11, "dopants": {"In": {"effective_coordination_number": 4.76, "oxygen_bond_angstrom": 2.166, "share_of_its_oxygens_on_Si": 0.22, "share_of_its_oxygens_on_Hf": 1.0}, "Li": {"effective_coordination_number": 2.72, "oxygen_bond_angstrom": 1.878, "share_of_its_oxygens_on_Si": 0.43, "share_of_its_oxygens_on_Hf": 0.71}}, "Si_O_Si_bridges": 43, "oxygens_on_one_Si": 10, "O_O_bonds": 0}, "HSE06_on_that_structure": {"vacuum_step_hafnia_less_silica_eV": -0.373, "slab_gap_eV": 3.769}, "structure_from_the_learned_potentials": {"cell_angstrom": [10.5, 10.5, 27.0], "elements": "O Si Si Si O O O Si O O O O O O O Si O O Si Si O O Si O O Si O O Si O Si O Si O Si O O O Si O O O O O Si Si O O O Si O O O O Si O O Si O O O O O Si O Si O Si Si Si O O O O Hf O O O Hf Hf O Hf O Hf Hf O O Hf O O O O Hf O O O O Hf Hf O O O Hf O O Hf O O O O Hf O Hf Hf O O Hf Hf Hf O O O O O O O O O Hf O O Hf Hf Hf Hf O O O O Hf O O O O O O Li In O In O Li", "tags": "00010101100101010011101101110001011110000001000010010101011110101100010112121211111222221212111212222222112122211212121121221211112122121122211111111111", "positions_angstrom": [[7.743, 0.365, 5.381], [9.655, 6.299, 7.999], [7.18, 1.645, 6.256], [8.488, 6.654, 10.958], [1.966, 5.513, 5.583], [2.958, 3.944, 9.583], [10.245, 7.582, 7.214], [1.933, 9.004, 10.097], [1.221, 10.308, 10.665], [6.762, 8.245, 5.186], [7.498, 1.3, 7.834], [9.402, 1.036, 9.948], [8.402, 5.485, 7.349], [5.741, 8.49, 11.402], [0.429, 5.288, 7.921], [6.558, 4.0, 14.589], [3.124, 0.401, 6.607], [3.268, 7.054, 7.345], [0.443, 7.454, 12.256], [3.708, 3.469, 10.941], [7.176, 5.763, 11.279], [9.973, 4.476, 5.629], [5.747, 5.282, 11.946], [5.945, 5.043, 13.513], [5.882, 6.712, 7.174], [2.184, 2.211, 12.075], [8.261, 8.213, 11.264], [7.111, 10.164, 9.927], [1.796, 0.036, 7.477], [5.55, 1.588, 6.056], [4.544, 6.226, 7.932], [1.031, 7.746, 10.77], [3.195, 3.532, 8.024], [9.124, 6.544, 9.501], [7.843, 6.272, 15.782], [0.931, 2.226, 11.059], [2.856, 4.939, 15.37], [1.057, 1.199, 8.372], [6.973, 10.341, 8.383], [4.412, 6.795, 5.047], [4.245, 4.676, 7.549], [9.366, 8.758, 5.195], [4.045, 2.17, 8.132], [5.233, 3.999, 11.096], [7.913, 9.271, 5.775], [8.308, 4.665, 5.952], [7.144, 5.593, 5.148], [2.264, 9.379, 8.522], [7.321, 9.303, 15.029], [2.872, 6.86, 5.767], [5.365, 10.351, 8.025], [4.773, 6.725, 9.455], [7.734, 9.245, 7.424], [3.35, 8.598, 10.744], [6.051, 6.814, 5.562], [3.56, 1.834, 11.203], [7.751, 3.126, 5.926], [7.098, 9.314, 11.277], [6.865, 2.677, 13.746], [4.547, 6.382, 11.927], [10.388, 8.739, 13.026], [1.903, 3.441, 7.012], [9.692, 6.286, 12.044], [0.908, 4.65, 6.489], [1.17, 6.495, 13.412], [4.551, 7.566, 10.821], [0.64, 10.018, 6.506], [0.274, 8.526, 6.015], [4.538, 0.976, 7.174], [0.446, 1.096, 9.942], [1.712, 7.989, 5.377], [7.266, 10.483, 12.336], [8.761, 7.074, 14.697], [2.204, 5.813, 20.132], [7.168, 10.125, 17.066], [10.177, 2.318, 19.925], [8.995, 0.606, 14.356], [2.205, 9.314, 20.135], [2.317, 3.605, 16.674], [10.028, 5.296, 14.067], [3.562, 6.884, 17.166], [5.316, 2.479, 17.547], [2.712, 9.518, 17.032], [3.671, 9.312, 21.532], [6.335, 0.57, 20.43], [7.45, 2.321, 20.133], [4.923, 5.819, 19.948], [6.335, 7.568, 20.431], [6.26, 6.612, 15.858], [4.966, 0.566, 21.905], [0.366, 5.38, 15.856], [7.781, 4.07, 21.949], [6.821, 0.744, 14.138], [6.372, 4.068, 18.32], [8.507, 6.215, 17.242], [7.448, 9.319, 20.135], [0.971, 4.234, 18.204], [3.671, 2.312, 21.532], [8.928, 2.318, 21.513], [10.22, 7.568, 21.88], [7.779, 0.571, 21.948], [10.176, 5.817, 19.925], [3.67, 5.813, 21.53], [4.922, 9.318, 19.949], [0.58, 7.982, 15.8], [0.659, 9.474, 17.46], [2.523, 7.562, 21.949], [9.137, 9.592, 16.935], [2.523, 4.063, 21.948], [4.966, 7.564, 21.906], [1.091, 0.563, 20.413], [4.912, 0.007, 14.262], [10.401, 5.919, 17.803], [1.091, 4.063, 20.41], [3.456, 8.06, 14.467], [2.522, 0.562, 21.953], [9.593, 9.114, 14.825], [8.928, 5.817, 21.513], [0.143, 1.732, 14.497], [2.697, 3.796, 12.21], [10.221, 4.064, 21.881], [10.174, 3.463, 13.577], [10.218, 0.568, 21.881], [4.966, 4.066, 21.906], [5.887, 7.453, 18.368], [4.924, 2.32, 19.949], [6.129, 0.706, 18.389], [3.574, 1.922, 16.464], [4.151, 8.615, 18.078], [1.945, 1.465, 13.502], [2.205, 2.312, 20.134], [5.212, 5.626, 17.652], [1.09, 7.564, 20.41], [8.926, 9.317, 21.513], [2.229, 6.827, 15.343], [7.45, 5.818, 20.133], [3.876, 4.052, 17.894], [0.822, 10.423, 15.393], [7.781, 7.567, 21.947], [6.335, 4.068, 20.431], [10.176, 9.318, 19.925], [0.644, 2.536, 16.164], [0.952, 0.641, 18.345], [6.817, 1.325, 16.152], [0.912, 7.554, 18.301], [5.326, 9.347, 16.712], [8.022, 1.303, 10.921], [3.042, 0.2, 15.262], [5.68, 3.871, 15.922], [5.4, 8.392, 14.824], [8.018, 4.764, 15.023], [0.068, 2.235, 18.067]]}, "structure_after_r2SCAN": {"cell_angstrom": [10.5, 10.5, 27.0], "elements": "O Si Si Si O O O Si O O O O O O O Si O O Si Si O O Si O O Si O O Si O Si O Si O Si O O O Si O O O O O Si Si O O O Si O O O O Si O O Si O O O O O Si O Si O Si Si Si O O O O Hf O O O Hf Hf O Hf O Hf Hf O O Hf O O O O Hf O O O O Hf Hf O O O Hf O O Hf O O O O Hf O Hf Hf O O Hf Hf Hf O O O O O O O O O Hf O O Hf Hf Hf Hf O O O O Hf O O O O O O Li In O In O Li", "tags": "00010101100101010011101101110001011110000001000010010101011110101100010112121211111222221212111212222222112122211212121121221211112122121122211111111111", "positions_angstrom": [[7.743, 0.365, 5.381], [9.655, 6.299, 7.999], [7.18, 1.645, 6.256], [8.577, 6.676, 10.982], [1.966, 5.513, 5.583], [2.98, 3.975, 9.573], [10.245, 7.582, 7.214], [1.996, 9.012, 10.1], [1.26, 10.302, 10.664], [6.762, 8.245, 5.186], [7.498, 1.3, 7.834], [9.44, 1.04, 9.988], [8.402, 5.485, 7.349], [5.836, 8.497, 11.388], [0.429, 5.288, 7.921], [6.714, 4.014, 14.544], [3.124, 0.401, 6.607], [3.268, 7.054, 7.345], [0.581, 7.43, 12.244], [3.777, 3.511, 10.91], [7.252, 5.803, 11.29], [9.973, 4.476, 5.629], [5.818, 5.32, 11.938], [6.03, 5.047, 13.496], [5.882, 6.712, 7.174], [2.285, 2.219, 12.036], [8.358, 8.238, 11.274], [7.153, 10.164, 9.915], [1.796, 0.036, 7.477], [5.55, 1.588, 6.056], [4.544, 6.226, 7.932], [1.147, 7.718, 10.745], [3.195, 3.532, 8.024], [9.161, 6.558, 9.502], [8.027, 6.263, 15.75], [1.023, 2.229, 11.03], [3.031, 4.939, 15.354], [1.057, 1.199, 8.372], [6.973, 10.341, 8.383], [4.412, 6.795, 5.047], [4.245, 4.676, 7.549], [9.366, 8.758, 5.195], [4.045, 2.17, 8.132], [5.295, 4.062, 11.054], [7.913, 9.271, 5.775], [8.308, 4.665, 5.952], [7.144, 5.593, 5.148], [2.264, 9.379, 8.522], [7.523, 9.311, 15.014], [2.872, 6.86, 5.767], [5.365, 10.351, 8.025], [4.783, 6.738, 9.45], [7.734, 9.245, 7.424], [3.437, 8.661, 10.736], [6.051, 6.814, 5.562], [3.653, 1.874, 11.138], [7.751, 3.126, 5.926], [7.189, 9.332, 11.272], [7.025, 2.695, 13.696], [4.622, 6.424, 11.932], [10.547, 8.733, 12.994], [1.903, 3.441, 7.012], [9.802, 6.296, 12.034], [0.908, 4.65, 6.489], [1.337, 6.494, 13.382], [4.617, 7.6, 10.816], [0.64, 10.018, 6.506], [0.274, 8.526, 6.015], [4.538, 0.976, 7.174], [0.485, 1.094, 9.957], [1.712, 7.989, 5.377], [7.386, 10.504, 12.317], [8.958, 7.084, 14.7], [2.413, 5.769, 20.113], [7.375, 10.108, 17.038], [10.386, 2.274, 19.907], [9.176, 0.611, 14.338], [2.414, 9.27, 20.116], [2.536, 3.582, 16.649], [10.226, 5.288, 14.067], [3.778, 6.864, 17.139], [5.531, 2.445, 17.513], [2.905, 9.472, 17.026], [3.88, 9.268, 21.514], [6.544, 0.526, 20.412], [7.659, 2.277, 20.114], [5.131, 5.775, 19.93], [6.544, 7.523, 20.412], [6.451, 6.617, 15.827], [5.174, 0.522, 21.886], [0.561, 5.393, 15.843], [7.99, 4.026, 21.93], [7.016, 0.77, 14.137], [6.58, 4.027, 18.296], [8.688, 6.135, 17.208], [7.656, 9.275, 20.117], [1.188, 4.198, 18.186], [3.879, 2.268, 21.514], [9.136, 2.274, 21.494], [10.428, 7.524, 21.861], [7.988, 0.526, 21.929], [10.385, 5.773, 19.907], [3.878, 5.769, 21.512], [5.131, 9.274, 19.93], [0.781, 7.99, 15.767], [0.848, 9.431, 17.464], [2.731, 7.518, 21.93], [9.342, 9.58, 16.916], [2.732, 4.019, 21.93], [5.175, 7.52, 21.887], [1.3, 0.519, 20.395], [5.122, 0.011, 14.254], [10.576, 5.854, 17.801], [1.299, 4.019, 20.392], [3.632, 8.111, 14.476], [2.731, 0.518, 21.935], [9.793, 9.109, 14.806], [9.136, 5.773, 21.494], [0.334, 1.718, 14.494], [2.776, 3.81, 12.184], [10.43, 4.02, 21.862], [10.384, 3.46, 13.585], [10.427, 0.523, 21.862], [5.175, 4.022, 21.888], [6.085, 7.418, 18.351], [5.132, 2.276, 19.931], [6.325, 0.662, 18.365], [3.786, 1.894, 16.419], [4.37, 8.594, 18.056], [2.096, 1.45, 13.448], [2.414, 2.267, 20.116], [5.416, 5.587, 17.634], [1.299, 7.52, 20.392], [9.135, 9.273, 21.494], [2.437, 6.844, 15.365], [7.658, 5.774, 20.115], [4.082, 4.022, 17.868], [1.022, 10.416, 15.37], [7.989, 7.523, 21.929], [6.544, 4.024, 20.413], [10.384, 9.273, 19.907], [0.844, 2.531, 16.15], [1.156, 0.605, 18.326], [7.027, 1.327, 16.141], [1.097, 7.487, 18.266], [5.531, 9.32, 16.681], [8.047, 1.345, 10.946], [3.246, 0.143, 15.254], [5.875, 3.872, 15.9], [5.607, 8.388, 14.776], [8.178, 4.777, 14.941], [0.299, 2.219, 18.048]]}, "run_times": ["melt and quench of 2 cells with the learned potential PET-MAD, 64 runs (152 atoms): 3,425 to 6,943 s each on 4 vCPUs (AMD EPYC, Intel Xeon).", "r²SCAN relaxation, 128 runs (152 atoms): 103 to 882 s each on 16 vCPUs (AMD EPYC, Intel Xeon).", "HSE06 single point, 4 runs (152 atoms): 341 to 690 s each on 16 vCPUs (AMD EPYC, Intel Xeon)."]}